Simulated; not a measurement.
{"formula": "BaAu2SnS4", "space_group": "I222", "property": "effective masses", "method": {"name": "r²SCAN+rVV10 without spin–orbit coupling or phonons, as the bare bands' conductivity masses, averaged over each edge's carriers at 300 K", "program": "The DFT code and BoltzTraP2 26.3.1", "known_error": "In our tests against HSE06 with spin–orbit coupling, r²SCAN's mean masses were 8% off for the electrons of 12 semiconductors and 13% off for the holes of nine, which were mostly too light."}, "notes": ["A carrier's mass is the harmonic mean over directions.", "The distance to the next band is the least at one k-point, among the states within 0.1 eV of the edge.", "Spin–orbit coupling on its heavy atoms can change the masses markedly.", "Coordinates of k are in the reciprocal axes of the conventional cell."], "caution": "The crystal's structure or ground state is in some doubt; see the notes after the results.", "structure": {"cell": {"a": 6.533, "b": 7.811, "c": 8.136}, "sites": [["Ba", "2a", 0, 0, 0], ["Au", "4j", 0, 0.5, 0.1806], ["Sn", "2c", 0, 0, 0.5], ["S", "8k", 0.2125, 0.1758, 0.323]], "relaxed_in": "r²SCAN+rVV10", "starting_structure": "a calculated one, made by putting other elements into a structure from the Materials Project or the Crystallography Open Database and relaxing it with the learned potential PET-OMat"}, "values": {"electron_mass_mₑ": 0.4, "electron_masses_by_direction_mₑ": {"along a": 0.32, "along b": 0.45, "along c": 0.48}, "electron_density_of_states_mass_mₑ": 0.4, "effective_density_of_conduction_states_at_300_K_per_cm3": 6.3e+18, "conduction_bottom_at": "Γ", "distance_to_the_next_conduction_band_eV": 1.28, "hole_mass_mₑ": 0.56, "hole_masses_by_direction_mₑ": {"along b": 0.34, "along c": 0.55, "along a": 1.7}, "hole_density_of_states_mass_mₑ": 0.68, "effective_density_of_valence_states_at_300_K_per_cm3": 1.4e+19, "valence_top_at": "zone-boundary point k = (0, 0, 1)", "distance_to_the_next_valence_band_eV": 1.3}, "ground_state": {"method": "r²SCAN+rVV10", "program": "dft", "energy_above_hull_meV_per_atom": 24, "magnetic_order": "none"}, "notes_on_the_results": {"notes": ["The remaining notes are on the crystal's structure and ground state.", "The crystal lies 24 meV per atom above another structure of this formula, one from OQMD in space group C222_1.", "At its size, the gap in r²SCAN+rVV10 is typically 20 to 40% too narrow, by our tests, and can be under half the real one."]}, "run_times": {"this_property": ["r²SCAN+rVV10 single point with band energies (8 atoms, 108 k-points, bands at 51 k-points): 18 s on 4 vCPUs (AMD EPYC).", "r²SCAN+rVV10 single point with band energies, 5 runs (8 atoms, 108 k-points): from 14 s (bands at 125 k-points) to 17 s (bands at 320 k-points) on 16 vCPUs, summing to 77 s.", "BoltzTraP2, band interpolation and Boltzmann transport (8 atoms, 2 bands, 530 irreducible k-points): 16 s on 4 vCPUs (AMD EPYC).", "Together these used 23 vCPU-minutes."]}}